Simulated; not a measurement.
{"film": "amorphous Sn–Zn oxide (Sn:Zn = 1:2)", "defect": "an oxygen vacancy", "series": "Oxygen vacancies in amorphous Sn–Zn oxide (Sn:Zn = 1:2), from site to site", "method": "Plane-wave PAW DFT in our DFT code, at the one k-point (¼, ¼, ¼) and at the film's own fixed lattice. r²SCAN found the structures, with the middle of a smooth cutoff at 330 eV in the searches and then at 540 eV. HSE06, DD-PBE0 and HISS are single points at those structures, at 510 eV. DD-PBE0 has 1/ε∞ = 0.269 of exact exchange, by the film's calculated ε∞, and HISS is a double range-separated hybrid. An even number of electrons was relaxed without spin, and then tested for a lower magnetic state in r²SCAN, but in the hybrids only at saddles with a narrow gap. \"HSE06, relaxed\" is no single point, but has each structure converged again in HSE06. At each charge DFT relaxed starting structures about the site, and for a full shell that stayed there a learned potential proposed more. The lowest form at the site was taken, which needn't be the lowest in the cell. Where hops were searched, it then settled, step by step, into any lower minimum that it reaches with its electrons kept, either over less than 0.2 eV or, if that minimum is no hop away, by a way no higher than its lowest hop. Values are for the settled form unless they say otherwise. A vacancy lies at that O site of the perfect film which is left over when all O are matched to those by the least movement, so it can move while trapped electrons stay on some of the same metals. An ionised one often settles at another site, and its main level then includes that move. Annealing, which wasn't done, would let an ionised one find lower sites and the glass close up further about it, and so raise its levels. Where no other start held two electrons, some moved metals or an O by 1 to 3 Å to make room for them, and how fast such a form arises is unknown. A formation energy has the Fermi level at the conduction edge, counts O from ½O₂ and H from ½H₂ at rest, and has Kumagai and Oba's correction for a charge's images. A level (q/q′) is the Fermi level at which those charges tie. Levels are counted from the same method's conduction edge in the perfect cell, with its atoms at rest, so a negative one is in the gap and a positive one in the band. That edge is at Γ, from a 2×2×2 mesh. Electrons that spread over more than a quarter of the atoms are the band's, and give no value. Atoms' shares and charges, lengths and harmonic wavenumbers are r²SCAN's. A free energy adds the ideal gas and three modes for each atom that comes or goes, and no other change in the film's vibrations or edges. To see whether the glass itself had relaxed, each full shell's form was undone, with any missing O put back in the best of up to 25 holes. A form one hop away wasn't, and may include such a gain. It's the end of one of the lowest few hops, and others may end lower. A metal counts as bonded to O and to H within 2.6 and 2.35 Å for Sn and 2.5 and 2.25 Å for Zn. A bond to O is broken or made if it passes that by 0.15 Å on both sides. Coordinates are in Å from the O, the vacant site, the H or the middle of two H.", "film's_making": "The film is modelled by 6 cubic and periodic cells of 154 atoms, with no surface and no hydrogen of their own. They're fully oxidised (Sn at +4, Zn at +2), so no cation dopes them, and they have no carriers. A learned potential cooled each from a melt, at 30 K/ps from 1,900 to 700 K, at no pressure. Its cations began mixed at random, and cells so small can't show whether they would separate. 1 more of this film's cells was dropped for beginning to crystallise. r²SCAN relaxed the cells to zero pressure, though a cube keeps a shear stress, mostly of 1 to 2 GPa, and aged them: it put a vacancy (neutral, and +2) or a proton at each O, or a hydride beside each metal atom, relaxed, undid that and relaxed again, and kept forms that were over 0.04 eV lower with no O–O or metal–metal bond. A wider search can still find lower ones. A sputtered or ALD film isn't made so, and its structure may differ.", "known_errors": "A random sample of defects was repeated, across some tens of amorphous oxides of In or Sn with various other cations. At the same structures, 34 r²SCAN levels differed in VASP by 0.03 eV, and 70 formation energies by 0.05 (root mean squares; 2 and 4% of the gap). From each method's conduction edge, 136 levels lay on average 0.53 eV higher in r²SCAN than in the RPA with G₀W₀'s edge, and 0.38 higher in HSE06 (20 and 14% of G₀W₀'s gap). DD-PBE0's and HISS's differed from the RPA's by 2 and 4% of it (root mean squares), though their gaps are 19 and 23% wider. None of those was a one-electron level, or that of a hydroxyl's own search. The following tests are of the same methods in amorphous In–Ga–Zn oxides, and not in this film. At 34 sites r²SCAN's search was repeated with twice the effort and another seed. Of their 60 forms, 49 kept their energy within 0.05 eV. Seven came out lower, by up to 0.4 eV (about 30% of r²SCAN's gap), and four higher, by up to 0.75. Forms in five compositions were relaxed again in cells eight times as large, in r²SCAN at the lower cutoff and with no new search. Some bare vacancies then gave their electrons to the band, and fell by 0.4 to 1.5 eV (30% of r²SCAN's gap or more), so the small cell can hold forms that a film wouldn't. They were all three neutral ones whose filled level lay within 0.3 eV of the conduction edge, three of 13 from there to 0.7, and seven of nine at +1 within 0.6, but none of 13 deeper forms. With electrons kept at the defect, 39 levels moved by 0.05 eV (root mean square; 4% of that gap), and 81 formation energies by 0.06, but 20 others, in which more than five atoms move over 0.5 Å, by 0.18 (15%). Where the ionised vacancy barely stays at its site, how far it settles depends on the search. ", "lab_check": "Nothing that this method gives for defects in this film has been checked against measurements. Against six measured amorphous oxides with Sn or Mg, HSE06's gaps were on average 31% too narrow, and HISS's and DD-PBE0's 12 and 15% off (root mean squares). What follows is of the same method in oxides of In, Ga and Zn alone. We found no measured thermodynamic level or formation energy of this defect in an amorphous film, so those and their trends with composition are unchecked. In crystalline ZnO, each method makes the vacancy deep, with no stable +1 charge, as is observed. Its filled level's depth there was 32% (1.0 eV) less than its absorption peak's energy in HSE06, which misses our bar of 0.8 eV, and 9 to 11% less in DD-PBE0 and HISS. With no bar set, 53 neutral vacancies' filled levels in amorphous InGaZnO₄ were compared with the mean optical depths of states in two sorts of transistor, which were put down to vacancies only by comparison with DFT. On average HSE06's were 17 and 31% too shallow, DD-PBE0's 36 and 13% too deep, and HISS's within 15%. HSE06's gap of amorphous InGaZnO₄ is 21% under measured ones, and DD-PBE0's and HISS's are 8 to 9% over.", "cell": {"atoms": "Sn22 Zn44 O88", "side_Å": 12.42, "film's_density_g/cm³": 5.98}, "site": "cell 6, site 121 (SnZn3), an O that was chosen at random, apart from its cell's others", "that_O_in_the_perfect_film": {"its_metals_(and_how_many_O_each_has)": "Zn at 1.90 Å (4 O), Sn at 1.98 Å (6 O), Zn at 2.02 Å (4 O), Zn at 2.35 Å (5 O)", "Bader_charge_e": -1.28, "electron's_potential_energy_over_the_mean_at_O_eV": -0.12, "atoms_within_3.5_Å_xyz": "O 0.00 0.00 0.00; Zn 0.83 -1.67 0.41; Sn 0.05 1.67 1.06; Zn -1.75 -0.88 -0.49; Zn 0.46 -0.31 -2.28; O -0.46 -1.88 -1.57; O 0.19 2.81 -0.64; O -2.11 1.78 0.90; O 2.26 0.28 -1.92; O -0.59 0.51 2.89; O 1.96 1.63 1.58; O -2.47 -1.31 1.28; O -1.01 0.80 -3.11; O 2.68 -1.88 1.02; O 0.22 -3.34 0.95"}, "cell's_gap_eV": {"r²SCAN": 1.21, "HSE06": 2.34, "DD-PBE0": 3.22, "HISS": 3.26, "HSE06, relaxed": 2.4}, "calculated_static_permittivity_in_the_correction": 14.5, "charges": [{"charge": "+2", "starting_structures": "29, of which 4 went to another place or bonding", "film's_change": {"furthest_move": "Zn by 1.07 Å", "move_over_0.5_Å": "5 Zn and 1 O", "bonds_broken": "6 Zn–O", "bonds_made": "2 Zn–O"}, "atoms_within_3.5_Å_xyz": "Zn -1.86 -0.89 -0.50; O -0.27 -1.65 -1.35; Sn -0.09 1.94 1.19; Zn 1.00 -2.13 0.04; O -1.90 1.27 0.59; Zn 0.50 -0.22 -2.45; O 1.83 1.63 1.43; O 0.16 2.77 -0.62; O -0.49 0.57 2.83; O -2.22 -1.42 1.27; O 2.24 0.43 -1.92; O -0.98 0.92 -3.12; O 2.65 -2.04 0.97", "formation_energy_eV": {"r²SCAN": 4.09, "HSE06": 4.45, "DD-PBE0": 5.26, "HISS": 5.59, "HSE06, relaxed": 4.55}, "of_which_the_images'_correction_in_r²SCAN_eV": 0.38, "a_lower_form_one_hop_away": {"hop": "the vacancy moves", "barrier_in_r²SCAN_eV": 0.68, "formation_energy_eV": {"r²SCAN": 3.44, "HSE06": 3.73, "DD-PBE0": 4.53, "HISS": 4.79, "HSE06, relaxed": 3.85}}}, {"charge": "+1", "starting_structures": "4, of which 1 gave electrons to the conduction band", "trapped_electrons": {"of_the_highest_filled_level": "Sn with 5 O has 30% (and gains 0.57 e)"}, "film's_change": {"furthest_move": "Zn by 0.84 Å", "move_over_0.5_Å": "1 Zn", "bonds_broken": "2 Zn–O", "bonds_made": "1 Zn–O"}, "trapped_electrons'_Kohn–Sham_level_eV": {"r²SCAN": -0.79, "HSE06": -1.42, "DD-PBE0": -2.24, "HISS": -2.05, "HSE06, relaxed": -1.43}, "formation_energy_eV": {"r²SCAN": 3.94, "HSE06": 4.1, "DD-PBE0": 4.54, "HISS": 4.92, "HSE06, relaxed": 4.15}, "of_which_the_images'_correction_in_r²SCAN_eV": 0.09}, {"charge": "0", "starting_structures": "36", "trapped_electrons": {"of_the_highest_filled_level": "Sn with 5 O has 16% (and gains 0.88 e), Zn with 3 O has 10% (and gains 0.25 e)", "closest_of_those_metals": "Sn–Zn at 2.88 Å, against 3.49 in the perfect film"}, "film's_change": {"furthest_move": "Sn by 0.44 Å", "bonds_broken": "1 Zn–O"}, "atoms_within_3.5_Å_xyz": "Sn 0.20 1.28 0.90; Zn 0.72 -1.51 0.42; Zn -1.95 -1.03 -0.55; O -0.43 -1.73 -1.47; Zn 0.46 -0.33 -2.48; O 0.25 2.70 -0.68; O -2.09 1.67 0.83; O 2.21 0.28 -1.92; O -0.62 0.39 2.94; O 2.06 1.57 1.60; O -2.44 -1.33 1.27; O 2.60 -1.81 1.03; O 0.21 -3.25 0.92; O -1.02 0.80 -3.16", "trapped_electrons'_Kohn–Sham_level_eV": {"r²SCAN": -1.13, "HSE06": -1.87, "DD-PBE0": -2.69, "HISS": -2.49, "HSE06, relaxed": -1.93}, "formation_energy_eV": {"r²SCAN": 3.44, "HSE06": 3.26, "DD-PBE0": 3.31, "HISS": 3.72, "HSE06, relaxed": 3.24}}], "level_(+2/0)_from_the_conduction_edge_eV": {"r²SCAN": -0.33, "HSE06": -0.6, "DD-PBE0": -0.98, "HISS": -0.93, "HSE06, relaxed": -0.65}, "that_level_with_the_lower_forms_one_hop_away_eV": {"r²SCAN": 0.0, "HSE06": -0.24, "DD-PBE0": -0.61, "HISS": -0.54, "HSE06, relaxed": -0.3}, "stable_charge_at_the_conduction_edge,_before_any_hop": {"r²SCAN": "0", "HSE06": "0", "DD-PBE0": "0", "HISS": "0", "HSE06, relaxed": "0"}, "those_methods_agree_on_it": true, "levels_with_every_charge_at_the_chosen_site_eV": {"(+2/+1)": {"r²SCAN": -0.15, "HSE06": -0.35, "DD-PBE0": -0.72, "HISS": -0.66, "HSE06, relaxed": -0.4}, "(+1/0)": {"r²SCAN": -0.5, "HSE06": -0.84, "DD-PBE0": -1.23, "HISS": -1.21, "HSE06, relaxed": -0.91}}, "correlation_energy_U_there,_the_second_electron's_level_less_the_first's_eV": {"r²SCAN": -0.35, "HSE06": -0.49, "DD-PBE0": -0.51, "HISS": -0.54, "HSE06, relaxed": -0.51}, "note_on_the_runs": "A run of rough relaxations has up to four, with the time of all and the steps of the longest.", "run_times": ["rough r²SCAN relaxations of a search, in our DFT code, 30 runs (153 to 154 atoms): 75 to 2,871 s each on 4 vCPUs (AMD EPYC, Intel Xeon).", "relaxations with a learned potential, and not DFT, 2 runs (153 atoms): 5 to 6 s each on one shared H100.", "r²SCAN relaxation and single point, in our DFT code, 5 runs (153 to 154 atoms): 129 to 942 s each on 8 vCPUs (AMD EPYC, Intel Xeon).", "single points in HSE06, DD-PBE0, HISS, with the search for lower states, in our DFT code, 4 runs (153 to 154 atoms): 36 to 195 s each on one H100.", "HSE06 relaxation and single point, in our DFT code, 4 runs (153 to 154 atoms): 22 to 67 s each on one H100.", "the molecule O₂ in each method, in our DFT code (2 atoms): 188 s on 8 vCPUs (Intel Xeon).", "r²SCAN force constants by finite differences, in our DFT code (154 atoms): 217 s on 8 vCPUs (AMD EPYC).", "single points in r²SCAN, HSE06, DD-PBE0, HISS, with the search for lower states, in our DFT code (154 atoms): 2,787 s on 32 vCPUs (AMD EPYC).", "single points in HSE06, with the search for lower states, in our DFT code (154 atoms): 1,422 s on 32 vCPUs (AMD EPYC)."]}